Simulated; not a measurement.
{"formula": "ScNiAl3", "space_group": "P2_1/m", "property": "plasma frequency and Fermi velocity", "method": {"name": "r²SCAN", "program": "The DFT code and BoltzTraP2 26.3.1", "known_error": "In our tests on 28 metals, its plasma frequencies missed the measured ones by 13% in the median and were mostly too high, most of all in the magnets Fe and FeSn, at 1.7 and 2.6 times the measured."}, "notes": ["BoltzTraP2 interpolated the bands from 364 irreducible k-points. The sums over the Fermi surface are at 300 K, without spin–orbit coupling. The plasma frequency is Drude's, unscreened. All electrons are taken to have one mean free path λ, which isn't calculated. Correlations that make electrons heavier are left out."], "caution": "The crystal's structure or ground state is in some doubt; see the notes after the results.", "structure": {"cell": {"a": 6.437, "b": 3.9, "c": 6.661, "beta": 105.16}, "sites": [["Sc", "2e", 0.1993, 0.25, 0.175], ["Ni", "2e", 0.4625, 0.25, 0.7405], ["Al", "2e", 0.0845, 0.25, 0.6563], ["Al", "2e", 0.6523, 0.25, 0.4816], ["Al", "2e", 0.6632, 0.25, 0.093]], "relaxed_in": "r²SCAN", "starting_structure": "a calculated one from the Alexandria database"}, "values": {"plasma_frequency_eV": 4.48, "rms_fermi_velocity_1e5_m_per_s": 5.53, "resistivity_times_mean_free_path_1e-16_ohm_m2": 14.3, "lowest_plasma_frequency_eV": 3.05, "highest_plasma_frequency_eV": 5.85, "resistivity_times_mean_free_path_along_best_axis_1e-16_ohm_m2": 8.52, "resistivity_times_mean_free_path_along_worst_axis_1e-16_ohm_m2": 28.1}, "ground_state": {"method": "r²SCAN", "program": "dft", "energy_above_hull_meV_per_atom": 49, "magnetic_order": "none"}, "notes_on_the_results": {"notes": ["The plasma frequency is 5.85 eV along b, 4.07 at 5° from [101] and 3.05 at 7° from [10−1], with a root mean square of 4.48. On their own k-mesh, these sums have 0.40 states per eV and atom at the Fermi level.", "The resistivity times λ is 8.52 × 10⁻¹⁶ Ω m² along b, 17.6 at 5° from [101] and 28.1 at 7° from [10−1], with a harmonic mean of 14.3.", "The remaining notes are on the crystal's structure and ground state.", "Another structure of this formula, one built by analogy with a form of YNiAl₃, in space group Pnma, lies 13 meV per atom below the crystal."]}, "run_times": {"this_property": ["r²SCAN single point with band energies, 3 runs (10 atoms, 280 k-points): from 11 s (bands at 126 k-points) to 16 s (bands at 364 k-points) on 16 vCPUs (Intel Xeon), summing to 41 s.", "BoltzTraP2, band interpolation and Boltzmann transport, 2 runs (10 atoms): 5 s (5 bands, 126 irreducible k-points) and 6 s (6 bands, 364 irreducible k-points) on 4 vCPUs (AMD EPYC).", "Together these used 12 vCPU-minutes."]}}